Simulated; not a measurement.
{"material": "amorphous Ti₃₇Al₃₅Hf₂₈ oxide", "family": "amorphous high-κ oxides", "design": {"base": "Al", "second": "Ti", "second_percent": 37, "third": "Hf", "third_percent": 28, "fourth": null, "fourth_percent": 0, "nitrogen": 0}, "nominal_atomic_percent": {"Al": 12.39, "Hf": 9.91, "O": 64.6, "Ti": 13.1}, "method": "One cell of this glass, which learned potentials quenched from the melt and DFT then relaxed. One cell's values scatter about the glass's. Springs kept the hot anions from pairing. So fast a quench leaves more disorder than a real glass has, and the composition may really crystallise or unmix. VASP then calculated the cells in r²SCAN+rVV10 at one k-point, without spin. A cell counts as relaxed if no force is over 0.15 eV/Å. A learned potential proposes how the ions follow a strain or a field, and directions in which it slides are pinned. That can leave one cell's modulus a fifth too high. The moduli are Voigt's averages, an upper bound. Neighbours are counted within 1.32 times the cation's usual distance to its three nearest anions, and their means are over the cations. The mean bond length averages each kind of bond's median. The formation energy is from the elements' crystals and molecules, whose runs had their own cutoff and k-meshes, with no correction. The electrons' responses are plain r²SCAN's. The spectrum is of independent electrons on a finer mesh, with the empty bands raised by HSE06's shift. Tauc's line is fitted where α is 30,000 to 200,000 per cm, and no gap is given where it ends well below the cells' lowest transitions. The index is at 633 nm, from ε∞ in a finite field, with that spectrum's dispersion.", "check_against_measurements": {"summary": "Against measurements on dense films and bulk glasses of oxides and oxynitrides, this method's mean error, and its root-mean-square error in a change, were: density 1% low and 5% (45 cases); Young's modulus 18% low and 21% (29 cases); index 1% high and 3% (34 cases); dielectric constant κ 3% low and 37% (76 cases); Tauc gap 13% low and 23% (31 cases, and 1 with no value). Over amorphous materials of all sorts, they were 1% high and 2% for 50 bond lengths, and 1% high and 13% for 53 coordination numbers. No formation energy or thermal conductivity was compared.", "properties": {"density": {"bar": "met", "least_change_taken_as_resolved": "12%"}, "Young's modulus": {"bar": "missed, with an error in a change of 21% (23% among films), against a bar of 11% and 64% for predicting no change", "least_change_taken_as_resolved": "26%"}, "refractive index": {"bar": "missed, with an error in a change of 4.1% among films, against a bar of 3.5% and 19% for predicting no change", "least_change_taken_as_resolved": "7%"}, "dielectric constant κ": {"bar": "missed, with an error in a change of 37% (45% among films), against a bar of 15% and 90% for predicting no change", "least_change_taken_as_resolved": "57%"}, "Tauc gap": {"bar": "missed, with an error in a change of 23%, against a bar of 9% and 39% for predicting no change", "least_change_taken_as_resolved": "26%"}, "mean bond length": {"bar": "missed, with an error in a change of 2.7% among films, against a bar of 2% and 22% for predicting no change", "least_change_taken_as_resolved": "4%"}, "mean coordination number": {"bar": "missed, with an error in a change of 13% (15% among films), against a bar of 10% and 69% for predicting no change", "least_change_taken_as_resolved": "17%"}}}, "atoms_in_the_cell": {"Al": 12, "Hf": 10, "O": 64, "Ti": 13}, "density_g_per_cm3": 5.67, "youngs_modulus_gpa": 148.417, "mean_coordination": 5.714, "mean_bond_length_angstrom": 1.967, "formation_energy_ev_per_atom": -3.419, "bulk_modulus_gpa": 132.092, "shear_modulus_gpa": 56.53, "failures": [], "structure_from_the_learned_potential": {"cubic_cell_side_angstrom": 10.347, "positions_angstrom": {"Al": [[4.021, 7.398, 3.662], [8.545, 7.351, 2.955], [7.513, 5.7, 1.052], [1.382, 9.008, 4.506], [8.784, 9.74, 9.924], [1.739, 3.932, 10.043], [9.533, 6.635, 6.086], [9.651, 4.887, 9.033], [7.301, 3.719, 7.197], [1.385, 6.187, 3.815], [4.97, 4.773, 4.898], [0.408, 8.489, 1.752]], "Hf": [[4.04, 0.173, 3.444], [4.032, 1.082, 10.029], [5.782, 8.438, 0.689], [1.252, 0.959, 1.476], [1.677, 4.357, 6.533], [2.062, 1.142, 6.125], [6.396, 8.088, 5.493], [9.404, 1.736, 4.757], [9.992, 3.706, 1.949], [6.224, 2.65, 2.475]], "O": [[3.622, 0.651, 7.614], [0.887, 0.123, 7.513], [8.978, 8.772, 1.891], [5.368, 4.622, 9.007], [5.518, 2.282, 0.48], [8.377, 3.581, 8.681], [9.755, 8.829, 8.62], [0.394, 0.172, 5.08], [1.791, 2.986, 1.3], [6.973, 7.245, 1.778], [3.102, 2.848, 6.618], [5.072, 9.79, 9.49], [2.965, 6.107, 2.598], [0.602, 5.653, 5.436], [3.041, 5.116, 0.142], [7.459, 8.526, 9.73], [3.403, 5.209, 7.496], [1.507, 7.678, 0.568], [7.576, 8.833, 3.949], [4.611, 7.137, 9.863], [8.265, 5.934, 9.846], [6.019, 4.843, 1.191], [6.599, 6.618, 7.744], [10.304, 1.785, 2.8], [2.424, 7.539, 4.442], [7.98, 3.198, 1.283], [10.082, 2.186, 0.161], [6.007, 2.277, 7.872], [1.077, 4.54, 3.144], [0.15, 7.311, 3.107], [5.281, 6.469, 4.593], [8.25, 0.708, 8.615], [6.346, 4.14, 3.887], [4.159, 8.084, 1.917], [5.937, 10.015, 1.968], [2.846, 9.99, 5.093], [2.704, 8.639, 8.523], [5.651, 4.292, 6.453], [9.702, 6.256, 7.868], [7.787, 2.398, 6.064], [0.157, 9.825, 0.4], [0.237, 8.166, 5.735], [2.56, 1.84, 3.864], [4.255, 3.485, 2.247], [9.14, 3.609, 3.937], [3.229, 4.488, 4.705], [0.621, 2.666, 5.883], [4.584, 7.723, 6.924], [2.047, 0.677, 9.834], [8.295, 6.643, 4.611], [8.705, 5.52, 2.342], [5.287, 1.541, 3.849], [8.304, 8.05, 6.682], [8.044, 0.54, 0.731], [7.793, 1.336, 3.372], [3.417, 2.946, 9.381], [8.469, 0.169, 5.928], [1.41, 9.614, 2.744], [0.189, 4.766, 0.256], [6.05, 9.796, 6.766], [4.948, 8.873, 4.271], [3.393, 0.627, 1.534], [8.287, 4.912, 6.263], [0.965, 4.123, 8.389]], "Ti": [[2.678, 3.501, 3.144], [4.461, 3.42, 7.731], [7.169, 0.91, 7.13], [7.683, 10.084, 2.551], [9.765, 9.467, 6.682], [8.141, 7.268, 8.495], [4.792, 6.326, 8.172], [4.678, 4.066, 0.339], [7.982, 4.816, 4.456], [3.04, 6.837, 0.924], [1.261, 9.512, 9.098], [8.387, 2.176, 10.103], [4.314, 9.373, 7.809]]}}, "structure_relaxed_by_dft": {"cubic_cell_side_angstrom": 10.322, "positions_angstrom": {"Al": [[3.988, 7.388, 3.569], [8.545, 7.441, 2.941], [7.554, 5.624, 1.118], [1.356, 8.98, 4.476], [8.765, 9.745, 9.897], [1.74, 3.848, 10.035], [9.468, 6.598, 6.057], [9.728, 4.962, 9.114], [7.337, 4.221, 7.284], [1.38, 6.194, 3.785], [4.958, 4.815, 4.931], [0.412, 8.489, 1.663]], "Hf": [[3.981, 0.216, 3.398], [4.121, 1.05, 9.888], [5.768, 8.346, 0.643], [1.315, 0.927, 1.409], [1.661, 4.364, 6.525], [2.011, 1.122, 6.104], [6.402, 8.191, 5.343], [9.378, 1.711, 4.727], [10.027, 3.628, 1.992], [6.234, 2.704, 2.478]], "O": [[3.469, 0.524, 7.565], [0.83, 0.099, 7.502], [8.942, 8.752, 1.754], [5.338, 4.422, 9.024], [5.484, 2.274, 0.558], [8.39, 3.717, 8.724], [9.71, 8.793, 8.597], [0.354, 0.143, 5.03], [1.797, 2.955, 1.367], [6.945, 7.188, 1.782], [3.039, 2.82, 6.628], [4.973, 9.611, 9.382], [2.899, 6.123, 2.549], [0.628, 5.695, 5.422], [3.019, 5.055, 0.157], [7.419, 8.534, 9.672], [3.35, 5.249, 7.536], [1.502, 7.707, 0.438], [7.646, 8.952, 3.87], [4.642, 6.961, 9.851], [8.473, 6.041, 10.016], [6.043, 4.777, 1.221], [6.844, 6.017, 7.941], [10.274, 1.686, 2.783], [2.42, 7.537, 4.418], [8.054, 3.27, 1.253], [10.185, 2.186, 0.08], [5.543, 1.896, 8.159], [1.067, 4.518, 3.203], [0.158, 7.325, 3.04], [5.266, 6.491, 4.513], [8.195, 0.774, 8.639], [6.335, 4.145, 3.956], [4.102, 8.075, 1.823], [5.957, 9.984, 1.842], [2.823, 9.945, 5.082], [2.672, 8.416, 8.27], [5.566, 4.304, 6.536], [9.69, 6.263, 7.862], [7.528, 2.568, 6.397], [0.16, 9.839, 0.342], [0.155, 8.154, 5.716], [2.542, 1.842, 3.922], [4.247, 3.58, 2.313], [9.082, 3.547, 3.924], [3.219, 4.518, 4.743], [0.562, 2.671, 5.86], [5.01, 7.576, 6.971], [2.171, 0.443, 9.806], [8.237, 6.768, 4.579], [8.675, 5.504, 2.479], [5.236, 1.581, 3.78], [8.148, 8.037, 6.732], [8.098, 0.645, 0.726], [7.721, 1.391, 3.357], [3.297, 2.887, 9.396], [8.426, 0.311, 5.994], [1.439, 9.589, 2.692], [0.267, 4.745, 0.35], [5.946, 9.875, 6.58], [4.92, 8.875, 4.14], [3.433, 0.733, 1.506], [8.394, 4.99, 6.085], [0.955, 4.147, 8.397]], "Ti": [[2.674, 3.495, 3.192], [4.421, 3.29, 7.754], [7.04, 1.031, 7.189], [7.675, 10.152, 2.438], [9.664, 9.461, 6.68], [8.145, 7.208, 8.526], [4.841, 6.144, 8.148], [4.641, 4.027, 0.4], [8.001, 4.894, 4.288], [3.008, 6.801, 0.848], [1.301, 9.347, 9.013], [8.471, 2.245, 10.027], [4.276, 9.268, 7.669]]}}, "run_times": ["melt and quench on the learned potential PET-MAD-S 1.6 (with VASP's single points, to correct its pressure), 6 runs (96 to 104 atoms): 6,669 to 12,109 s each on 4 vCPUs (AMD EPYC).", "r²SCAN+rVV10 relaxation in VASP, 6 runs (96 to 104 atoms): 344 to 1,376 s each on 16 vCPUs (AMD EPYC, Intel Xeon).", "r²SCAN response to a field in VASP, 4 runs (96 to 99 atoms): 898 to 1,702 s each on 16 vCPUs (AMD EPYC, Intel Xeon).", "r²SCAN+rVV10 force constants in VASP, 4 runs (96 to 99 atoms): 617 to 1,511 s each on 16 vCPUs (AMD EPYC, Intel Xeon).", "r²SCAN+rVV10 elastic constants in VASP, 6 runs (96 to 104 atoms): 941 to 1,530 s each on 16 vCPUs (AMD EPYC).", "HSE06 levels in VASP, 4 runs (96 to 99 atoms): 139 to 751 s each on 16 vCPUs (AMD EPYC, Intel Xeon).", "r²SCAN optical spectrum in VASP, 4 runs (96 to 99 atoms): 341 to 967 s each on 16 vCPUs (AMD EPYC, Intel Xeon)."]}